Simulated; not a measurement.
{"formula": "Zr6NiPb2", "space_group": "P-62m", "property": "optical response and colour of a metal", "method": {"name": "r²SCAN", "program": "dft", "known_error": "In our tests on 21 metals, its reflectance near 633 nm missed the measured one by 4 percentage points in the median, but by 19 to 28 in copper, TiN and AuAl₂, and in an earlier test by 38 in VN."}, "notes": ["The spectrum is that of independent particles, without local fields or spin–orbit coupling. The free electrons' damping isn't calculated, but taken as 0.1 eV. The transitions between bands are smeared by 0.1 eV, and their lifetimes, which would smooth peaks and dips, are left out.", "A reflectance is a flat surface's at normal incidence, and the colour is that of its mirror reflection in daylight. They and ε are means over polarisations. The film is free-standing and has that mean ε, and the sunlight is AM1.5G. The sphere is far smaller than the wavelength, and a value for a range is a mean over photon energy. The dip is the lowest clear local minimum from 390 to 750 nm, and its place is only rough.", "The lowest plasmon is taken as the first energy at which ε₁ rises through zero with an ε₂ under 2, or under 5 if that zero is sharp. The strongest peak of energy loss can lie far higher. Over 8 eV ε₁ often grazes zero, so the plasmon can be many eV wide, and another zero could have counted. Its energy hasn't been tested against measurement."], "structure": {"cell": {"a": 7.972, "c": 3.607}, "sites": [["Zr", "3f", 0.393, 0, 0], ["Zr", "3g", 0.7613, 0, 0.5], ["Ni", "1a", 0, 0, 0], ["Pb", "2d", "1/3", "2/3", 0.5]], "relaxed_in": "r²SCAN", "starting_structure": "a calculated one from the Alexandria database"}, "values": {"unscreened_plasma_energy_of_free_electrons_eV": 3.51, "least_unscreened_plasma_energy_over_polarisations_eV": 2.05, "polarisation_of_plasmon_and_onset": "along c", "lowest_plasmon_eV": 15.87, "interband_onset_eV": null, "reflectance_percent": {"450 nm": 44, "550 nm": 49, "633 nm": 49, "650 nm": 50}, "permittivity_at_633_nm": {"ε1": 2.6, "ε2": 17}, "dip_in_reflectance": {"wavelength_nm": 420, "reflectance_percent": 43}, "interband_ε2": {"0.5 eV": 51, "0.75 eV": 32, "1 eV": 22, "1.25 eV": 28, "1.5 eV": 25, "2 eV": 18, "3 eV": 14, "5 eV": 10}, "colour_CIELAB": {"L*": 75, "a*": 1, "b*": 5, "C*": 5}, "sunlight_absorbed_by_an_opaque_piece_percent": 46, "daylight_through_a_10_nm_film_percent": 29, "width_of_hyperbolic_range_eV": 0.0, "absorption_of_a_small_sphere_in_water_um2_per_um3": {"400 to 700 nm": 15, "700 to 1350 nm": 5.3}, "mean_interband_ε2_from_800_to_2500_nm": 30}, "ground_state": {"method": "r²SCAN", "program": "dft", "energy_above_hull_meV_per_atom": 0, "magnetic_order": "none"}, "notes_on_the_results": {"notes": ["The free electrons' plasma energy is 3.51 eV (2.1 across c and 5.3 along c). The plasmon is given for light polarised along c, where the crystal conducts best. That polarisation's ε₁ first rises through zero at 2.79 eV, but with an ε₂ of 9.7 that is too damped to count as a plasmon. The lowest zero that is sharp, or has little loss, is the plasmon at 15.87 eV.", "Up to 8 eV, the mean ε₂ of the transitions between bands has a local peak of 16 at 3.3 eV. For light polarised along c, the ε₂ of the transitions between bands is already over 1 at 0.3 eV, the lowest energy that is looked at, so no onset is given. A clear window, in which it stays under 1 just above the plasmon, is looked for only where the plasmon lies under 5 eV.", "At 633 nm, by axis, ε is 4.8 + 17i across c and −1.7 + 18i along c. Depending on the polarisation, it reflects 47% across c and 54% along c, a contrast of 6 points by the unrounded values.", "The absorption of a small sphere of it in water has no strong, clear peak between 0.5 and 5 eV, but rises to 51 μm² per μm³ by 5 eV. The sphere's plasmon needs ε₁ near −3.5 and a small ε₂.", "From 0.80 eV to 2.79 eV, ε₁ is negative for one polarisation and positive for another, and that is the widest of several such stretches. But to count as hyperbolic it has to be larger in size than ε₂ in both, and no such range is 0.05 eV wide. Within that stretch it comes nearest at 1.00 eV, where ε is 14 + 25i across c and −14 + 21i along c."]}, "run_times": {"this_property": ["r²SCAN single point with independent-particle optics (9 atoms, 432 k-points, 154 bands, k·p interpolation between the k-points): 98 s on 4 vCPUs (Intel Xeon)."]}}